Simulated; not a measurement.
{"formula": "LaNiAl2", "space_group": "Cmcm", "property": "electric field gradients and quadrupole couplings", "method": {"name": "r²SCAN", "program": "our DFT code", "known_error": "In our tests on 74 crystals, 83 quadrupole couplings of various elements lay typically 10% from the measured ones, and within 25% four times in five, though small ones can be far off."}, "notes": ["The gradients are for atoms at rest. Vzz is the tensor's principal value of largest size. A coupling is the size of eQVzz/h, for the isotope's tabulated quadrupole moment Q (Stone, IAEA, INDC(NDS)-0833, 2021).", "The gradient at Ni is less sure than the known error says. In our repeats of gradients over 0.3 × 10²¹ V/m² that passed our other checks, our DFT code's and VASP's sizes differed by over a quarter at 17 of 48 sites of Ni and 12 of 44 of Ir, against 4% of all others."], "caution": "Some of these results are doubtful; see the notes after them.", "structure": {"cell": {"a": 4.084, "b": 11.23, "c": 6.923}, "sites": [["La", "4c", 0, 0.0504, 0.25], ["Ni", "4c", 0, 0.7814, 0.25], ["Al", "8f", 0, 0.3233, 0.0587]], "relaxed_in": "r²SCAN", "starting_structure": "a calculated one from the Alexandria database"}, "values": {"sites": {"La": {"Vzz_1e21_V_per_m2": 16.8, "asymmetry": 0.82, "isotope": "139La", "quadrupole_coupling_size_MHz": 83.8, "highest_NQR_line_MHz": 16.7}, "Ni": {"Vzz_1e21_V_per_m2": 2.24, "asymmetry": 0.77, "isotope": "61Ni", "quadrupole_coupling_size_MHz": 8.79, "highest_NQR_line_MHz": 4.81}, "Al": {"Vzz_1e21_V_per_m2": 2.1, "asymmetry": 0.17, "Vzz_axis": "along b", "isotope": "27Al", "quadrupole_coupling_size_MHz": 7.43, "highest_NQR_line_MHz": 2.22}}}, "ground_state": {"method": "r²SCAN", "program": "our DFT code", "energy_above_hull_meV_per_atom": 0, "magnetic_order": "none"}, "notes_on_the_results": {"notes": ["By Löwdin's projections, Al's p orbital along the axis of Vzz holds 0.75 electrons, and the two across it 0.81 each on average. These counts move charge from anions to cations, so they compare only between sites with like neighbours, and to about 0.03 electron. In our tests an imbalance of under 0.2 electron followed the gradient poorly.", "At La and Ni, a coarser mesh of k-points may change the gradient by up to a quarter, or by 0.04 × 10²¹ V/m² where it is small.", "Where the asymmetry is near 1, Vzz's sign and axis say little."]}, "run_times": {"this_property": ["Our DFT code, r²SCAN single point with electric field gradients, 2 runs (8 atoms): 14 s (2,700 k-points) and 14 s (1,344 k-points) on 16 vCPUs (AMD EPYC).", "Our DFT code, r²SCAN single point (8 atoms, 540 k-points): 26 s on 4 vCPUs (AMD EPYC).", "Together these used 9.2 vCPU-minutes."]}}